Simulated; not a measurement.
{"formula": "AgGeSbO5", "space_group": "C2/c", "property": "spin–orbit splittings at the band edges", "method": {"name": "r²SCAN with spin–orbit coupling", "program": "dft", "known_error": "In our tests on 11 semiconductors with no atom heavier than tellurium, r²SCAN's split-off energies were typically 5% under the measured ones (in Carrier and Wei, arXiv:cond-mat/0403409), while its gaps are usually too narrow, and its spin splittings have had only one test against measurement (Sakano et al., arXiv:1205.3005)."}, "notes": ["The bands, and so the gap, were made self-consistent with spin–orbit coupling, with no atom moved.", "The crystal has an inversion, which with time reversal keeps every level twofold, so no band's spins are split.", "Coordinates of k are in the reciprocal axes of the conventional cell.", "The remaining notes are on the crystal's structure and ground state.", "r²SCAN puts Cu's and Ag's filled d levels too high, so such a compound's gap is typically 0.8 to 1.5 eV too narrow, and can close."], "structure": {"cell": {"a": 6.84, "b": 8.999, "c": 7.301, "beta": 115.1}, "sites": [["Ag", "4e", 0, 0.3361, 0.25], ["Ge", "4e", 0, 0.6876, 0.25], ["Sb", "4a", 0, 0, 0], ["O", "4e", 0, 0.0754, 0.25], ["O", "8f", 0.1061, 0.2003, 0.6164], ["O", "8f", 0.1964, 0.4319, 0.9195]], "relaxed_in": "r²SCAN", "starting_structure": "a calculated one from the Alexandria database"}, "values": {"r²SCAN_gap_without_the_coupling_eV": 0.89, "r²SCAN_gap_with_the_coupling_eV": 0.84, "valence_top_at": "zone-boundary point k = (0, 1, 0)", "conduction_bottom_at": "Γ", "valence_spin_splitting_meV": 0, "valence_spin_splitting_coefficient_α_eV_Å": 0, "conduction_spin_splitting_meV": 0, "conduction_spin_splitting_coefficient_α_eV_Å": 0}, "ground_state": {"method": "r²SCAN", "program": "dft", "energy_above_hull_meV_per_atom": 17, "magnetic_order": "none"}, "notes_on_the_results": {"notes": ["Without the coupling, neither edge is a threefold level that lies clear of the other bands, so no split-off energy is given."]}, "run_times": {"this_property": ["r²SCAN+SOC single point with band energies (16 atoms, 84 k-points, with a search for the band edges over many further k-points): 26 s on 16 vCPUs (AMD EPYC)."]}}